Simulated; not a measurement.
{"formula": "BN", "space_group": "P6_3/mmc", "property": "a dopant's or impurity's charge states, levels and formation energy", "of": {"defect": "Ni on B's site"}, "series": ["Guests on B's site in BN (P6_3/mmc)", "Ni on B's site in different crystals"], "results": {"r²SCAN+rVV10": {"method": {"name": "r²SCAN+rVV10 supercell at one k-point, searched from several starting structures in PBEsol, corrected for its size, and set against HSE06's band edges, with the energies of the states that are stable or nearly so from a larger supercell of 200 atoms", "program": "VASP 6.6.1 for the supercells and the alignment of the band edges, and our DFT code for the host's permittivities, gap in HSE06 and competing phases, with our own scripts for the search, the relaxations and the size correction", "known_error": "As it's run here, against 45 measured levels of 3d metals on a site (19 in Si or Ge), this method was 0.21 eV off on average, or 17% of the gap (101% at worst), and mostly too high, where guessing mid-gap is 24% off. Any that it didn't find in the gap (8) count as at its edge. That missed our pass mark, since it often mistook the change from one guest to another. As it's run here, 30 levels of 3d metals were 0.19 eV from measured ones on average, or 22% of their mean depth, and mostly too high. Any that it didn't find in the gap (1) count as at its edge. The tests of the method as it's run here weren't blind: the calculation, and our rules for which values count, were refined after results on those cases had been seen, though nothing was fitted to them. With earlier builds and no larger supercell, a blind test passed our mark on 28 levels of Ti to Cu, nearly all in tetrahedral semiconductors, whose depths were 0.18 eV from measured ones on average (21% of the mean depth), though both in gaps of over 3.5 eV were 0.8 eV too high. Formation energies were checked only for 8 interstitial 3d metals in Si, and were 0.43 eV (16%) from measured ones on average, and mostly too low.", "formation_energies": "They are VASP's, all lowered by 0.09 eV, which is our DFT code's difference from it on single points at a charge of −1, each with its own elements. That is because VASP's PAW files here are lighter."}, "values": {"host_band_gap_in_HSE06_eV": 5.51, "stable_charges": [1, 0, -1, -2], "transition_levels": [{"charges": "+1/0", "above_valence_band_eV": 1.04, "below_conduction_band_eV": 4.47}, {"charges": "0/-1", "above_valence_band_eV": 2.73, "below_conduction_band_eV": 2.78}, {"charges": "-1/-2", "above_valence_band_eV": 5.26, "below_conduction_band_eV": 0.25}], "formation_energy_with_fermi_level_at_valence_band_top_eV": {"+1": 4.04, "0": 5.08, "-1": 7.81, "-2": 13.07, "-3": 19.22}, "formation_energy_with_fermi_level_in_mid_gap_eV": 5.06, "growth_for_these_energies": {"favours_the_defect": "most", "chemical_potentials_from_elements_at_0_K_eV": {"Ni": 0.0, "B": -1.77}, "in_equilibrium_with": ["N₂ gas at 1000 K and 1 bar", "elemental Ni"]}, "unpaired_electrons": {"+1": null, "0": null, "-1": 2, "-2": 1}, "capture_of_a_carrier": {"charge_before": 0, "captures": "electron", "zero_phonon_line_eV": 2.78, "relaxation_energy_eV": 0.38, "mean_phonon_energy_meV": 123, "huang_rhys_factor": null, "classical_barrier_to_nonradiative_capture_eV": 3.83, "emission_peak_if_radiative_eV": 2.4, "emission_width_at_300_K_eV": 0.51}}, "bader_charges": {"method": "Bader's partition of r²SCAN+rVV10's density in our DFT code, on VASP's structures and spins, in units of e. They are usually much smaller than formal charges.", "by_the_cell's_charge": {"+1": {"guest": 1.17, "atom_that_it_replaces": 2.31, "nearest_neighbours": [{"element": "N", "count": 3, "mean_charge": -1.75, "in_the_perfect_crystal": -2.31}]}, "0": {"guest": 1.18, "atom_that_it_replaces": 2.31, "nearest_neighbours": [{"element": "N", "count": 4, "mean_charge": -2.04, "in_the_perfect_crystal": -2.31}]}, "−1": {"guest": 1.0, "atom_that_it_replaces": 2.31, "nearest_neighbours": [{"element": "N", "count": 4, "mean_charge": -2.14, "in_the_perfect_crystal": -2.31}]}, "−2": {"guest": 0.76, "atom_that_it_replaces": 2.31, "nearest_neighbours": [{"element": "B", "count": 2, "mean_charge": 2.18, "in_the_perfect_crystal": 2.31}, {"element": "N", "count": 4, "mean_charge": -2.18, "in_the_perfect_crystal": -2.31}]}}}, "second_code": {"method": "Our DFT code repeated the stable states in r²SCAN+rVV10 as single points on VASP's structures and spins, with its own PAW files and its own energies of the elements. It then searched each for a lower electronic state, with the spin free and the atoms held. The structures, the band edges, any change in a larger supercell and any hydrogen-like estimate are taken from the first calculation, so those aren't checked.", "levels_above_valence_band": {"(+1/0)": {"VASP_eV": 1.04, "dft_eV": 1.0, "difference_as_percent_of_the_gap": -0.8}, "(0/−1)": {"VASP_eV": 2.73, "dft_eV": 2.74, "difference_as_percent_of_the_gap": 0.1}, "(−1/−2)": {"VASP_eV": 5.26, "dft_eV": 5.24, "difference_as_percent_of_the_gap": -0.4}}, "formation_energy_from_the_elements_in_mid_gap": {"VASP_eV": 6.92, "dft_eV": 6.83, "difference_as_percent": -1.3}, "search_by_charge": {"+1": "It found no state more than 0.05 eV lower.", "0": "It found no state more than 0.05 eV lower.", "−1": "It found no state more than 0.05 eV lower.", "−2": "It found no state more than 0.05 eV lower."}}}, "HSE06": {"method": {"name": "HSE06 supercell at one k-point, with the atoms relaxed from where r²SCAN+rVV10 left them after a search in PBEsol, and also from where the other hybrid did, and corrected for its size, with r²SCAN+rVV10's changes of energy in a larger supercell of 200 atoms", "program": "Our DFT code, after the semilocal runs in VASP 6.6.1, with our own scripts for the search, the relaxations and the size correction", "known_error": "As it's run here, against 45 measured levels of 3d metals on a site (19 in Si or Ge), this method was 0.18 eV off on average, or 16% of the gap (101% at worst), where guessing mid-gap is 24% off. Any that it didn't find in the gap (7) count as at its edge. That missed our pass mark, since it often mistook the change from one guest to another. As it's run here, 30 levels of 3d metals were 0.18 eV from measured ones on average, or 21% of their mean depth. Any that it didn't find in the gap (5) count as at its edge. The tests of the method as it's run here weren't blind: the calculation, and our rules for which values count, were refined after results on those cases had been seen, though nothing was fitted to them."}, "values": {"host_band_gap_eV": 5.51, "stable_charges": [1, 0, -1, -2], "transition_levels": [{"charges": "+1/0", "above_valence_band_eV": 0.57, "below_conduction_band_eV": 4.94}, {"charges": "0/-1", "above_valence_band_eV": 2.49, "below_conduction_band_eV": 3.03}, {"charges": "-1/-2", "above_valence_band_eV": 5.46, "below_conduction_band_eV": 0.05}], "capture_of_a_carrier": {"charge_before": 0, "captures": "electron", "zero_phonon_line_eV": 3.03, "relaxation_energy_eV": 0.41, "mean_phonon_energy_meV": 128, "huang_rhys_factor": null, "classical_barrier_to_nonradiative_capture_eV": 4.17, "emission_peak_if_radiative_eV": 2.62, "emission_width_at_300_K_eV": 0.54}}}, "DD-RSH-CAM": {"method": {"name": "DD-RSH-CAM supercell at one k-point, with the atoms relaxed from where r²SCAN+rVV10 left them after a search in PBEsol, and also from where the other hybrid did, and corrected for its size, with r²SCAN+rVV10's changes of energy in a larger supercell of 200 atoms", "program": "Our DFT code, after the semilocal runs in VASP 6.6.1, with our own scripts for the search, the relaxations and the size correction", "known_error": "As it's run here, against 42 measured levels of 3d metals on a site (19 in Si or Ge), this method was 0.23 eV off on average, or 19% of the gap (89% at worst), where guessing mid-gap is 24% off. Any that it didn't find in the gap (7) count as at its edge. That missed our pass mark, since it often mistook the change from one guest to another. It gave no value for 3 more. As it's run here, 27 levels of 3d metals were 0.44 eV from measured ones on average, or 51% of their mean depth. We count that as a miss. Any that it didn't find in the gap (7) count as at its edge. It gave no value for 3 more, which may be the harder ones. The tests of the method as it's run here weren't blind: the calculation, and our rules for which values count, were refined after results on those cases had been seen, though nothing was fitted to them."}, "values": {"host_band_gap_eV": 6.73, "stable_charges": [2, 1, 0, -1, -2], "transition_levels": [{"charges": "+2/+1", "above_valence_band_eV": 0.03, "below_conduction_band_eV": 6.7}, {"charges": "+1/0", "above_valence_band_eV": 1.29, "below_conduction_band_eV": 5.44}, {"charges": "0/-1", "above_valence_band_eV": 2.85, "below_conduction_band_eV": 3.88}, {"charges": "-1/-2", "above_valence_band_eV": 6.65, "below_conduction_band_eV": 0.08}], "capture_of_a_carrier": {"charge_before": 0, "captures": "electron", "zero_phonon_line_eV": 3.88, "relaxation_energy_eV": 0.55, "mean_phonon_energy_meV": 124, "huang_rhys_factor": null, "classical_barrier_to_nonradiative_capture_eV": 5.03, "emission_peak_if_radiative_eV": 3.33, "emission_width_at_300_K_eV": 0.62}}}}, "agreement": "The functionals r²SCAN+rVV10, HSE06 and DD-RSH-CAM agree that this defect can turn positive (a donor level) or negative (an acceptor level), but not on its charges: in r²SCAN+rVV10 and HSE06 it is stable at a charge of +1, 0, −1 and −2; in DD-RSH-CAM at +2, +1, 0, −1 and −2. A level counts here however deep it is, and needn't dope the crystal. Of the levels that can be compared, (+1/0) differs most: r²SCAN+rVV10, HSE06 and DD-RSH-CAM put it 19%, 10% and 19% of the way up their gaps, and differ by 9% of the gap. These results aren't independent: the hybrids start from r²SCAN+rVV10's structures and spins, or from each other's, and try no other charge, and r²SCAN+rVV10 takes HSE06's band edges.", "formation_energy_from_the_elements_in_mid_gap": {"about": "The guest comes from its element at 0 K, and any atom that it replaces returns to its own, so no compound limits their chemical potentials. The Fermi level is in the middle of HSE06's gap, and each method has its own lowest charge there. The elements have r²SCAN's structures and magnetic orders in each method, but for weak moments and moves worth under 0.05 eV, and any change that r²SCAN found in a larger supercell is added in each. Unless it's noted otherwise, the r²SCAN and rev-vdW-DF2 values are VASP's, shifted by our DFT code's difference from it on single points in r²SCAN. The HSE06 value comes from the same code and supercells as its levels, with no dispersion forces. The rev-vdW-DF2 value comes from single points in VASP on r²SCAN's structures and spins, at each charge within 0.5 eV of the lowest in r²SCAN. HSE06's and rev-vdW-DF2's formation energies haven't been checked against measurements. HSE06's value rests on elemental Ni, and a hybrid is poorly suited to a magnetic metal.", "r²SCAN+rVV10": {"program": "VASP, shifted towards our DFT code", "charge": -1, "energy_eV": 6.83}, "HSE06": {"program": "our DFT code", "charge": -1, "energy_eV": 6.33, "by_charge_with_fermi_level_at_valence_band_top_eV": {"+1": 6.03, "0": 6.6, "−1": 9.09, "−2": 14.55}}, "rev-vdW-DF2": {"program": "VASP, shifted towards our DFT code", "charge": -1, "energy_eV": 7.06}, "agreement": {"on_the_sign": "they agree", "spread_eV": 0.73, "spread_as_percent_of_the_mean_size": 11}}, "explaining_quantities": {"about": "These are for the first supercell, and the charges that came out stable, except those whose energy is only an estimate. Each functional relaxes from the last one's structure, and stops once it's predicted to gain under 8 meV more (16 in r²SCAN, after its first step), so distances may be a few hundredths of an Å off its own minimum, or still the last one's. One k-point can split bonds that should be equal, by as much as 6% for a soft centre in a narrow gap, and so a splitting of that size doesn't show a real distortion. A guest's move off its site may be false too. Orbitals are Kohn–Sham ones at the supercell's one k-point, which misses the band edges, and count from that functional's own valence-band top with no correction for the cell's charge, so they aren't transition levels. The nearest atoms needn't all be bonded.", "host_band_edges_on_r²SCAN+rVV10's_structure_with_the_mean_potentials_aligned": {"r²SCAN+rVV10": {"valence_band_top_eV": 0.0, "conduction_band_bottom_eV": 4.76}, "HSE06": {"valence_band_top_eV": -0.55, "conduction_band_bottom_eV": 4.96}}, "host_static_permittivity_in_r²SCAN_principal_values": [3.2, 6.3, 6.3], "r²SCAN+rVV10": {"moments_and_shares": "within VASP's atomic spheres", "nearest_atoms_of_the_replaced_atom_Å": {"N": [1.44, 1.44, 1.44]}, "by_charge": {"+1": {"is_settled": false, "nearest_atoms_Å": {"N": [1.77, 1.78, 1.78]}, "guest_off_its_site_Å": 0.98, "largest_move_of_a_host_atom_Å": 0.17, "the_cell's_moment_μB": 0, "highest_filled_orbital": {"eV": -0.03, "percent_on_the_guest": 16}, "lowest_empty_orbital": {"eV": 0.68, "percent_on_the_guest": 54}}, "0": {"is_settled": false, "nearest_atoms_Å": {"N": [1.81, 1.81, 1.81, 2.08]}, "guest_off_its_site_Å": 1.09, "largest_move_of_a_host_atom_Å": 0.28, "the_cell's_moment_μB": 3, "moment_on_the_guest_μB": 1.7, "highest_filled_orbital": {"eV": 0.84, "percent_on_the_guest": 37}, "lowest_empty_orbital": {"eV": 1.67, "percent_on_the_guest": 70}}, "-1": {"nearest_atoms_Å": {"N": [1.84, 1.86, 1.86, 2.17]}, "guest_off_its_site_Å": 1.18, "largest_move_of_a_host_atom_Å": 0.43, "the_cell's_moment_μB": 2, "moment_on_the_guest_μB": 1.35, "highest_filled_orbital": {"eV": 1.96, "percent_on_the_guest": 45}, "lowest_empty_orbital": {"eV": 3.95, "percent_on_the_guest": 67}}, "-2": {"nearest_atoms_Å": {"N": [1.9, 1.9, 1.95, 2.03], "B": [2.24, 2.26]}, "guest_off_its_site_Å": 1.44, "largest_move_of_a_host_atom_Å": 0.54, "the_cell's_moment_μB": 1, "moment_on_the_guest_μB": 0.84, "highest_filled_orbital": {"eV": 3.33, "percent_on_the_guest": 61}, "lowest_empty_orbital": {"eV": 4.24, "percent_on_the_guest": 74}}}}, "HSE06": {"moments_and_shares": "Hirshfeld's and Voronoi's, in our DFT code", "nearest_atoms_of_the_replaced_atom_Å": {"N": [1.44, 1.44, 1.44]}, "by_charge": {"+1": {"nearest_atoms_Å": {"N": [1.79, 1.79, 1.79, 2.21]}, "guest_off_its_site_Å": 1.03, "largest_move_of_a_host_atom_Å": 0.19, "the_cell's_moment_μB": 0, "moment_on_the_guest_μB": -0.88, "highest_filled_orbital": {"eV": -0.08, "percent_on_the_guest": 3}, "lowest_empty_orbital": {"eV": 1.44, "percent_on_the_guest": 24}}, "0": {"nearest_atoms_Å": {"N": [1.8, 1.8, 1.8, 2.1]}, "guest_off_its_site_Å": 1.04, "largest_move_of_a_host_atom_Å": 0.27, "the_cell's_moment_μB": 3, "moment_on_the_guest_μB": 1.89, "highest_filled_orbital": {"eV": 0.32, "percent_on_the_guest": 17}, "lowest_empty_orbital": {"eV": 3.04, "percent_on_the_guest": 65}}, "-1": {"nearest_atoms_Å": {"N": [1.84, 1.84, 1.84, 2.26]}, "guest_off_its_site_Å": 1.07, "largest_move_of_a_host_atom_Å": 0.41, "the_cell's_moment_μB": 2, "moment_on_the_guest_μB": 1.54, "highest_filled_orbital": {"eV": 1.57, "percent_on_the_guest": 26}, "lowest_empty_orbital": {"eV": 5.31, "percent_on_the_guest": 36}}, "-2": {"nearest_atoms_Å": {"N": [1.92, 1.92, 1.95, 2.04], "B": [2.28, 2.29]}, "guest_off_its_site_Å": 1.35, "largest_move_of_a_host_atom_Å": 0.56, "the_cell's_moment_μB": 1, "moment_on_the_guest_μB": 0.96, "highest_filled_orbital": {"eV": 3.38, "percent_on_the_guest": 43}, "lowest_empty_orbital": {"eV": 5.83, "percent_on_the_guest": 18}}}}, "DD-RSH-CAM": {"moments_and_shares": "Hirshfeld's and Voronoi's, in our DFT code", "nearest_atoms_of_the_replaced_atom_Å": {"N": [1.44, 1.44, 1.44]}, "by_charge": {"+2": {"nearest_atoms_Å": {"N": [1.92, 1.92, 1.92, 2.06]}, "guest_off_its_site_Å": 1.23, "largest_move_of_a_host_atom_Å": 0.19, "the_cell's_moment_μB": 5, "moment_on_the_guest_μB": 1.94, "highest_filled_orbital": {"eV": -0.18, "percent_on_the_guest": 0}, "lowest_empty_orbital": {"eV": 2.35, "percent_on_the_guest": 9}}, "+1": {"nearest_atoms_Å": {"N": [1.89, 1.89, 1.89, 2.15]}, "guest_off_its_site_Å": 1.15, "largest_move_of_a_host_atom_Å": 0.19, "the_cell's_moment_μB": 0, "moment_on_the_guest_μB": -1.66, "highest_filled_orbital": {"eV": 0.13, "percent_on_the_guest": 4}, "lowest_empty_orbital": {"eV": 3.0, "percent_on_the_guest": 6}}, "0": {"nearest_atoms_Å": {"N": [1.79, 1.79, 1.79, 2.11]}, "guest_off_its_site_Å": 0.98, "largest_move_of_a_host_atom_Å": 0.27, "the_cell's_moment_μB": 3, "moment_on_the_guest_μB": 2.24, "highest_filled_orbital": {"eV": 0.24, "percent_on_the_guest": 3}, "lowest_empty_orbital": {"eV": 5.41, "percent_on_the_guest": 56}}, "-1": {"nearest_atoms_Å": {"N": [1.85, 1.85, 1.85, 2.29]}, "guest_off_its_site_Å": 1.02, "largest_move_of_a_host_atom_Å": 0.36, "the_cell's_moment_μB": 2, "moment_on_the_guest_μB": 1.76, "highest_filled_orbital": {"eV": 1.17, "percent_on_the_guest": 11}, "lowest_empty_orbital": {"eV": 6.85, "percent_on_the_guest": 10}}, "-2": {"nearest_atoms_Å": {"N": [1.91, 1.92, 1.92, 2.23], "B": [2.27]}, "guest_off_its_site_Å": 1.09, "largest_move_of_a_host_atom_Å": 0.39, "the_cell's_moment_μB": 1, "moment_on_the_guest_μB": 1.52, "highest_filled_orbital": {"eV": 3.93, "percent_on_the_guest": 22}, "lowest_empty_orbital": {"eV": 7.08, "percent_on_the_guest": 4}}}}}, "structure": {"host": {"relaxed_in": "r²SCAN+rVV10", "relaxed_by": "our DFT code", "cell": {"a": 2.501, "c": 6.529}, "sites": [["B", "2c", "1/3", "2/3", 0.25], ["N", "2d", "1/3", "2/3", 0.75]], "starting_structure": "a measured one from the Crystallography Open Database"}, "defect_in_r²SCAN+rVV10": {"supercell_vectors_Å": [[3.751, -6.497, 6.529], [-7.502, 0.0, 6.529], [-5.001, -8.662, 0.0]], "the_16_nearest_atoms_from_the_guest_by_charge_Å": {"+1, not settled": [["N", 1.34, -0.77, 0.87], ["N", -1.35, -0.77, 0.85], ["N", -0.01, 1.56, 0.85], ["N", -0.01, 0.0, -2.22], ["B", 2.53, 0.02, 0.99], ["B", 1.25, -2.2, 0.99], ["B", 1.27, 2.19, 0.99], ["B", -1.26, -2.2, 0.99], ["B", -2.54, 0.02, 0.97], ["B", -1.29, 2.19, 0.98], ["B", 1.26, -0.73, -2.32], ["B", -1.28, -0.73, -2.32], ["B", -0.01, 1.47, -2.33], ["N", 2.51, 1.45, 0.99], ["N", -0.01, -2.9, 0.99], ["N", -2.52, 1.46, 0.97]], "0, not settled": [["N", -1.38, -0.79, -0.87], ["N", 0.0, 1.6, -0.86], ["N", 1.39, -0.8, -0.86], ["N", 0.01, 0.0, 2.08], ["B", -1.27, -0.73, 2.2], ["B", 1.28, -0.74, 2.19], ["B", 0.01, 1.47, 2.19], ["B", -1.27, -2.19, -1.06], ["B", -2.53, -0.01, -1.04], ["B", 1.26, 2.2, -1.05], ["B", -1.26, 2.21, -1.04], ["B", 1.29, -2.19, -1.04], ["B", 2.54, -0.01, -1.03], ["N", -2.5, 1.45, -1.04], ["N", 0.01, -2.89, -1.06], ["N", 2.51, 1.45, -1.05]], "-1": [["N", -1.2, -0.68, -1.22], ["N", 0.13, 1.69, -0.76], ["N", 1.53, -0.72, -0.79], ["N", 0.15, 0.1, 2.16], ["B", -1.11, -0.63, 2.15], ["B", 1.42, -0.64, 2.16], ["B", -1.13, -2.08, -1.25], ["B", 0.15, 1.56, 2.17], ["B", -2.38, 0.08, -1.23], ["B", 1.43, -2.08, -1.08], ["B", -1.1, 2.29, -1.06], ["B", 1.38, 2.28, -1.0], ["B", 2.66, 0.07, -1.0], ["N", 0.15, -2.8, -1.16], ["N", -2.36, 1.54, -1.13], ["N", -1.1, -2.08, 2.13]], "-2": [["N", -1.24, -0.86, -1.15], ["N", 0.13, 1.52, -1.14], ["N", 1.5, -0.86, -0.9], ["N", 0.14, -0.07, 2.03], ["B", -1.1, -0.8, 1.78], ["B", 0.15, 1.37, 1.79], ["B", 1.39, -0.8, 1.9], ["B", -2.38, -0.1, -1.37], ["B", -1.1, 2.12, -1.36], ["B", -1.14, -2.23, -1.35], ["B", 1.36, 2.12, -1.34], ["B", 1.4, -2.22, -1.2], ["B", 2.63, -0.09, -1.2], ["N", -2.37, -0.06, 1.84], ["N", -1.12, 2.1, 1.84], ["N", -2.37, 1.38, -1.36]]}}}, "notes": {"on all the methods": ["Charges from +3 to −3 were calculated, in a supercell of 96 atoms whose images lie 9.9 Å apart. There, at one mean-value k-point, away from Γ, VASP relaxed 65 defect structures with PBEsol, and then, with r²SCAN+rVV10, the best at each charge that the defect held. A relaxation stops, often at its first step in the second functional, once it is predicted to gain under 4 meV more in the first or 8 meV in the second (16 after its first step), and that gain is counted. One that runs out of steps may have up to 50 meV left. The size correction (after Kumagai and Oba) uses a static permittivity of 3.2 to 6.3 by axis. Of the structures in PBEsol, 24 began from random distortions, at charges of +1, 0, −1 and −2. Where PBEsol left other forms near the best there, the lowest few were relaxed in r²SCAN+rVV10 too. Last, eight in PBEsol began from the best structure of a nearby charge. That stage found no clearly lower state that is counted.", "Only the nearest neighbours are listed, so longer bonds may be left out.", "Every value leaves out spin–orbit coupling, which in r²SCAN+rVV10 hardly changes the host's gap.", "The host was relaxed with its symmetry kept. On a coarser k-mesh that both codes took, VASP's gap with the supercell's PAW files differs from our DFT code's in HSE06 by −0.008 eV (−0.1%), and in DD-RSH-CAM by −0.008 eV (−0.1%).", "DD-RSH-CAM's share of exact exchange comes from the electronic permittivity in r²SCAN, and wasn't made self-consistent. Fitted to the screening in the random-phase approximation on r²SCAN's bands, its inverse range is 1.42 Å⁻¹.", "The search can still miss a lower structure. In 91 settled defects of a random sample, twelve further random starting structures at each charge that they held lowered the least energy at some Fermi level by over 0.1 eV in 11, in r²SCAN's first supercell. The median of those falls was 0.4 eV (17% of the gap), and the largest 1.9 eV. Counting unstable charges too, 27 of 424 states fell by over 0.1 eV. This record's values include no such further random structures.", "To scale any error here, 0.1 eV is 1.8% of this crystal's gap in HSE06. The tests and other runs of ours that the methods' notes cite mostly used earlier builds of the programs."], "on r²SCAN+rVV10": ["Aligned by the mean electrostatic potential, HSE06's valence-band top lies 0.55 eV below r²SCAN+rVV10's, and its conduction-band bottom 0.21 eV above r²SCAN+rVV10's, whose gap is 4.76 eV with the supercell's settings. Unless it is said below, a deep level stays put while those edges move, so its depth changes by that edge's shift.", "With r²SCAN+rVV10, VASP also relaxed the states that are stable or nearly so in a larger supercell, of 200 atoms whose images lie 12.5 Å apart, and corrected them likewise. That changed their energies by −0.02 eV at +1, +0.01 eV at 0, +0.05 eV at −1 and +0.01 eV at −2. The results include those changes, while the structures and the relaxation that follows a capture are the first cell's. Any other charge takes the change of the nearest one that was repeated. Counting from the valence-band top, the first cell alone gave (+1/0) at 1.02 eV; (0/−1) at 2.69 eV; (−1/−2) at 5.31 eV.", "At a charge of −1, with two unpaired electrons and 75% of the atoms' spin on one Ni, it has 4 N at 1.84 to 2.17 Å, where B had 3 N at 1.44 Å, and lies 1.2 Å off the site. At a charge of −2, with one unpaired electron and 74% of the atoms' spin on one Ni, it has 4 N at 1.90 to 2.03 Å and 2 B at 2.25 Å, where B had 3 N at 1.44 Å, and lies 1.4 Å off the site. At a charge of 0, with three unpaired electrons and 63% of the atoms' spin on one Ni, it has 4 N at 1.81 to 2.08 Å, where B had 3 N at 1.44 Å, and lies 1.1 Å off the site. At a charge of +1, it has 3 N at 1.78 Å, where B had 3 N at 1.44 Å, and lies 1.0 Å off the site.", "At a charge of 0 the defect can capture an electron from the conduction-band bottom, which frees 2.78 eV. The atoms then move, by 2.2 amu^½ Å in mass-weighted distance, and give 0.38 eV to phonons, so the emission peaks at 2.40 eV. Of that relaxation, 0.13 eV is the correction for the cell's size, mostly for the ions' polarisation beyond it. The motion and its forces are only those within the cell. By the forces that set off that motion, the phonons' mean energy is 123 meV. That makes the band 0.51 eV wide at half its height in the cold, and 0.51 eV at 300 K. The two states' parabolas cross 3.8 eV up, which is the classical barrier to capture without light. Any error in HSE06's gap passes into these energies. Stiff modes rule the phonons' mean energy, and far softer ones the atoms' motion, so that Huang–Rhys factor can't be trusted. This isn't the light of a transition within Ni's own d or f shells, which wasn't calculated. In our tests of an earlier version of this method in GaN, emission peaks were 0.15 to 0.9 eV too low, or 4 to 26% of its gap.", "Each layer's mean position in its plane was held, since in a supercell one defect can make whole layers slide, as it couldn't in a large crystal. Where Ni has a partly filled d or f shell, its levels are less sure, since r²SCAN misplaces such a shell. The spin isn't settled, since in the first supercell, with two unpaired electrons the charge of +1 lies only about 0.14 eV higher than with none; and with one unpaired electron the charge of 0 lies only about 0.06 eV higher than with three. That near the conduction-band bottom, and at so high a charge, (−1/−2) may not lie in the gap at all, given the error of the correction for the cell's size.", "These numbers aren't settled, and are only for information. With the Fermi level at the valence-band top, the formation energy came out at 4.62 eV at a charge of +2.", "With the Fermi level at the valence-band top, the formation energy is 6.51 eV at a charge of +3. By these runs that charge is never stable, and in a larger cell the defect may not keep it.", "N₂ is taken as no richer than at 1000 K and 1 bar, and all else is at 0 K.", "The supercell's shape and volume were held, and the strain around this Ni reaches its images, so the formation energies may be too high or too low.", "The size correction reaches 3.1 eV in the first supercell, so the energy at a charge of −3 is less sure. HSE06 often makes so wide a gap too narrow, by a few tenths of an eV or, in the widest, by over 2 eV, so levels may lie further from one edge or both than is given, and one just inside the true gap may be missed. The edges' error also passes into the formation energies of charged states, and of those with a shallow or localised carrier.", "The chemical potentials rest on energies at 0 K in r²SCAN+rVV10, by our DFT code, of the elements, the host and any competing phases, each relaxed within its symmetry and searched for lower magnetic states in small cells. Those phases were picked from lists of known and predicted crystals by earlier calculations and learned potentials' estimates, so one may have been missed. Unmeasured cells that seem to be only the host with a little of the guest weren't counted."], "on HSE06": ["Our DFT code then relaxed the perfect cell and 13 of the defect's structures in HSE06, on the same lattice but without dispersion forces. The perfect cell's atoms hardly moved. The valence-band top is the perfect cell's highest level, moved by HSE06's step from its k-point to the true top, and the gap of 5.5 eV is HSE06's by our DFT code.", "At each structure's end our DFT code searched for a lower electronic state, with the net spin free. The atoms were held in that search, so it can miss a state that is lower only once they have moved. For the states that count it found none more than 0.03 eV lower.", "At a charge of +1 the defect was also relaxed from the structure and spin that it has in DD-RSH-CAM, which gave the state that counts, whose gain on relaxing is from there. At a charge of −2 the defect was also relaxed from the structure and spin that it has in DD-RSH-CAM, which gave no clearly lower state that it holds tightly.", "With r²SCAN+rVV10, VASP also relaxed the states that are stable or nearly so in a larger supercell, of 200 atoms whose images lie 12.5 Å apart, and corrected them likewise. That changed their energies by −0.02 eV at +1, +0.01 eV at 0, +0.05 eV at −1 and +0.01 eV at −2. HSE06 wasn't run in that cell, and its energies at those charges are given the same changes. Any other charge takes the change of the nearest one that was repeated.", "As the Fermi level rises through the gap, the defect's charge goes from +1 to 0, then −1, then −2. (+1/0) lies 0.57 eV above the valence-band top and 4.94 eV below the conduction-band bottom. (0/−1) lies 2.49 eV above the valence-band top and 3.03 eV below the conduction-band bottom. (−1/−2) lies 5.46 eV above the valence-band top and 0.05 eV below the conduction-band bottom.", "Counting from the valence-band top, the study from r²SCAN+rVV10's energies, in the same gap, has (+1/0) at 1.04 eV; (0/−1) at 2.74 eV; (−1/−2) at 5.26 eV.", "At a charge of −1, with two unpaired electrons and 77% of the atoms' spin on one Ni, it has 3 N at 1.84 Å, where B had 3 N at 1.44 Å, and lies 1.1 Å off the site. At a charge of 0, with three unpaired electrons and 63% of the atoms' spin on one Ni, it has 4 N at 1.80 to 2.10 Å, where B had 3 N at 1.44 Å, and lies 1.0 Å off the site. At a charge of −2, with one unpaired electron and 80% of the atoms' spin on one Ni, it has 4 N at 1.92 to 2.04 Å and 2 B at 2.29 Å, where B had 3 N at 1.44 Å, and lies 1.4 Å off the site. At a charge of +1, it has 3 N at 1.79 Å, where B had 3 N at 1.44 Å, and lies 1.0 Å off the site.", "In HSE06 some of the charge is in a band at a charge of +3, so that state is left out.", "The defect's own relaxation in HSE06 gained 0.06 eV at +2, 0.16 eV at +1, 0.02 eV at 0, 0.04 eV at −1, 0.06 eV at −2 and 0.03 eV at −3.", "At a charge of 0 the defect can capture an electron from the conduction-band bottom, which frees 3.03 eV. The atoms then move, by 2.1 amu^½ Å in mass-weighted distance, and give 0.41 eV to phonons, so the emission peaks at 2.62 eV. Of that relaxation, 0.13 eV is the correction for the cell's size, mostly for the ions' polarisation beyond it. The motion and its forces are only those within the cell. By the forces that set off that motion, the phonons' mean energy is 128 meV. That makes the band 0.54 eV wide at half its height in the cold, and 0.54 eV at 300 K. The two states' parabolas cross 4.2 eV up, which is the classical barrier to capture without light. Any error in HSE06's gap passes into these energies. Stiff modes rule the phonons' mean energy, and far softer ones the atoms' motion, so that Huang–Rhys factor can't be trusted. This isn't the light of a transition within Ni's own d or f shells, which wasn't calculated. This hybrid's light, as it's calculated here, wasn't checked against measurement.", "Each layer's mean position in its plane was held, since in a supercell one defect can make whole layers slide, as it couldn't in a large crystal. Where Ni has a partly filled d or f shell, its levels are less sure, since its starting structures and spins come from semilocal functionals, and a hybrid too can misplace such a shell. That near the conduction-band bottom, and at so high a charge, (−1/−2) may not lie in the gap at all, given the error of the correction for the cell's size.", "HSE06 often makes so wide a gap too narrow, by a few tenths of an eV or, in the widest, by over 2 eV, so levels may lie further from one edge or both than is given, and one just inside the true gap may be missed."], "on DD-RSH-CAM": ["Our DFT code then relaxed the perfect cell and 14 of the defect's structures in DD-RSH-CAM, on the same lattice but without dispersion forces. The perfect cell's atoms hardly moved. The valence-band top is the perfect cell's highest level, moved by DD-RSH-CAM's step from its k-point to the true top, and the gap of 6.7 eV is DD-RSH-CAM's by our DFT code. DD-RSH-CAM's share of exact exchange falls from 100% at short range to 26% at long range, which is the inverse of the crystal's electronic permittivity, and is half way between at 0.3 Å.", "At each structure's end our DFT code searched for a lower electronic state, with the net spin free. The atoms were held in that search, so it can miss a state that is lower only once they have moved. At a charge of +1 the state that counts is that search's, with opposed moments and no net spin, and lies 1.69 eV below the state with no net spin from which the search began, which is part of its gain on relaxing. At a charge of −3 the state that counts is that search's, with opposed moments and no net spin, and lies 1.37 eV below the state with no net spin from which the search began, which is part of its gain on relaxing.", "At a charge of +1 the defect was also relaxed from the structure and spin that it has in HSE06, which gave no clearly lower state that it holds tightly. At a charge of −2 the defect was also relaxed from the structure and spin that it has in HSE06, which gave no clearly lower state that it holds tightly.", "With r²SCAN+rVV10, VASP also relaxed the states that are stable or nearly so in a larger supercell, of 200 atoms whose images lie 12.5 Å apart, and corrected them likewise. That changed their energies by −0.02 eV at +1, +0.01 eV at 0, +0.05 eV at −1 and +0.01 eV at −2. DD-RSH-CAM wasn't run in that cell, and its energies at those charges are given the same changes. Any other charge takes the change of the nearest one that was repeated.", "As the Fermi level rises through the gap, the defect's charge goes from +2 to +1, then 0, then −1, then −2. (+2/+1) lies 0.03 eV above the valence-band top and 6.70 eV below the conduction-band bottom. (+1/0) lies 1.29 eV above the valence-band top and 5.44 eV below the conduction-band bottom. (0/−1) lies 2.85 eV above the valence-band top and 3.88 eV below the conduction-band bottom. (−1/−2) lies 6.65 eV above the valence-band top and 0.08 eV below the conduction-band bottom.", "Counting from the valence-band top, the study from r²SCAN+rVV10's energies, in HSE06's gap of 5.5 eV, has (+1/0) at 1.04 eV; (0/−1) at 2.74 eV; (−1/−2) at 5.26 eV. That puts (+1/0) 4.47 eV, (0/−1) 2.78 eV and (−1/−2) 0.25 eV below HSE06's conduction-band bottom.", "At a charge of −1, with two unpaired electrons and 88% of the atoms' spin on one Ni, it has 3 N at 1.85 Å, where B had 3 N at 1.44 Å, and lies 1.0 Å off the site. At a charge of 0, with three unpaired electrons and 75% of the atoms' spin on one Ni, it has 4 N at 1.79 to 2.11 Å, where B had 3 N at 1.44 Å, and lies 1.0 Å off the site. At a charge of −2, with one unpaired electron and 69% of the atoms' spin on one Ni, it has 4 N at 1.91 to 2.23 Å and 1 B at 2.27 Å, where B had 3 N at 1.44 Å, and lies 1.1 Å off the site. At a charge of +1, it has 4 N at 1.89 to 2.15 Å, where B had 3 N at 1.44 Å, and lies 1.1 Å off the site. At a charge of +2, with five unpaired electrons and 39% of the atoms' spin on one Ni, it has 4 N at 1.92 to 2.06 Å, where B had 3 N at 1.44 Å, and lies 1.2 Å off the site.", "In DD-RSH-CAM some of the charge is in a band at a charge of +3, so that state is left out.", "The defect's own relaxation in DD-RSH-CAM gained 0.33 eV at +2, 1.78 eV at +1, 0.09 eV at 0, 0.14 eV at −1, 0.60 eV at −2 and 1.45 eV at −3.", "At a charge of 0 the defect can capture an electron from the conduction-band bottom, which frees 3.88 eV. The atoms then move, by 2.2 amu^½ Å in mass-weighted distance, and give 0.55 eV to phonons, so the emission peaks at 3.33 eV. Of that relaxation, 0.14 eV is the correction for the cell's size, mostly for the ions' polarisation beyond it. The motion and its forces are only those within the cell. By the forces that set off that motion, the phonons' mean energy is 124 meV. That makes the band 0.62 eV wide at half its height in the cold, and 0.62 eV at 300 K. The two states' parabolas cross 5.0 eV up, which is the classical barrier to capture without light. Any error in DD-RSH-CAM's gap passes into these energies. Stiff modes rule the phonons' mean energy, and far softer ones the atoms' motion, so that Huang–Rhys factor can't be trusted. This isn't the light of a transition within Ni's own d or f shells, which wasn't calculated. This hybrid's light, as it's calculated here, wasn't checked against measurement.", "Each layer's mean position in its plane was held, since in a supercell one defect can make whole layers slide, as it couldn't in a large crystal. Where Ni has a partly filled d or f shell, its levels are less sure, since its starting structures and spins come from semilocal functionals, and a hybrid too can misplace such a shell. That near the valence-band top, and at so high a charge, (+2/+1) may not lie in the gap at all, given the error of the correction for the cell's size. That near the conduction-band bottom, and at so high a charge, (−1/−2) may not lie in the gap at all, given the error of the correction for the cell's size.", "The search can miss holes that are trapped on separate anions, and the hybrid was given a further start for them only where its notes say so, on one choice of atoms. So a state with several holes may lie lower than any here, by some tenths of an eV or more, which would move or add levels on the valence band's side."]}, "run_times": ["HSE06 single point, with a search for lower states, in our DFT code (96 atoms): 127 s on 8 vCPUs (AMD EPYC).", "HSE06 relaxation, with a search for lower states, in our DFT code, 4 runs (96 atoms): 59 to 806 s each on 8 vCPUs (AMD EPYC).", "HSE06 band edges of the host in our DFT code (4 atoms): 4 s on 16 vCPUs (AMD EPYC).", "HSE06 relaxation, with a search for lower states, in our DFT code, 10 runs (96 atoms): 19 to 48 s each on one H200.", "DD-RSH-CAM single point, with a search for lower states, in our DFT code (96 atoms): 214 s on 8 vCPUs (AMD EPYC).", "DD-RSH-CAM relaxation, with a search for lower states, in our DFT code, 5 runs (96 atoms): 92 to 1,902 s each on 8 vCPUs (AMD EPYC).", "DD-RSH-CAM band edges of the host in our DFT code (4 atoms): 5 s on 16 vCPUs (AMD EPYC).", "DD-RSH-CAM relaxation, with a search for lower states, in our DFT code, 10 runs (96 atoms): 44 to 93 s each on one H200.", "HSE06 single point, with a search for lower states, in our DFT code (96 atoms): 13 s on one H200.", "DD-RSH-CAM single point, with a search for lower states, in our DFT code (96 atoms): 27 s on one H200.", "HSE06 single point of a reference in our DFT code, 2 runs (1 to 12 atoms): 19 to 205 s each on 8 vCPUs (AMD EPYC, Intel Xeon).", "r²SCAN+rVV10 single point, with a search for lower states, in our DFT code, 5 runs (96 atoms): 48 to 184 s each on 8 vCPUs (AMD EPYC).", "r²SCAN+rVV10 single point of a reference in our DFT code, 2 runs (1 to 12 atoms): 7 to 8 s each on 8 vCPUs (AMD EPYC)."]}